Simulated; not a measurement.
{"formula": "AgAuTe4", "space_group": "P2/c", "property": "relaxed structure and ground state", "method": {"name": "SCAN", "program": "VASP 6.6.1", "in_general": "The crystal is relaxed with density functional theory in VASP, a plane-wave PAW code, using SCAN, a meta-GGA functional, with spin. DFT starts from a learned potential's guess (PET-MAD or PET-OMat) where that lies near the starting structure, and from the starting structure too where the guess goes far. A few collinear magnetic orders are tried wherever a moment survives, and the relaxation keeps the starting symmetry unless such an order lowers it. All this is at 0 K, for perfectly ordered crystals, without zero-point energy, spin–orbit coupling, a Hubbard U or long-range dispersion forces. VASP gives the energies, forces and stresses, and our own optimiser moves the atoms and the cell, with the stress corrected for the finite cutoff."}, "structure": {"cell": {"a": 8.93, "b": 4.528, "c": 10.181, "beta": 124.19}, "sites": [["Ag", "2e", 0, 0.0213, 0.25], ["Au", "2b", 0.5, 0.5, 0], ["Te", "4g", 0.2056, 0.4712, 0.2065], ["Te", "4g", 0.3072, 0.1053, 0.0436]], "relaxed_in": "SCAN", "starting_structure": "a measured one from the Crystallography Open Database", "before_relaxation": {"space_group": "P2/c", "cell": {"a": 8.864, "b": 4.478, "c": 10.178, "beta": 124.44}, "sites": [["Ag", "2e", 0, 0.0182, 0.25], ["Au", "2b", 0.5, 0.5, 0], ["Te", "4g", 0.2014, 0.4722, 0.2011], ["Te", "4g", 0.3089, 0.0955, 0.0455]]}}, "values": {"volume_Å3_per_atom": 28.38, "density_g_per_cm3": 7.95, "formation_energy_eV_per_atom": -0.123, "band_gap_eV": 0.0, "magnetic_order": "none"}, "measured": ["Measured at an unlisted temperature: a = 8.864 Å, b = 4.478 Å, c = 10.178 Å and β = 124.44° (TMPM. Tschermaks Mineralogische und Petrographische Mitteilungen 33, 203, 1984; COD 1509207). The relaxed volume is 2.2% larger. In the measured cell, the relaxed fractional coordinates put every atom within 0.05 Å of its measured place."], "notes_on_the_results": {"notes": ["Relaxed AgAuTe₄: space group P2/c, 12 atoms in the primitive cell, 28.38 Å³ per atom, 7.95 g/cm³", "Neighbours: Ag has 6 Te (2 at 2.75, 2 at 2.94 and 2 at 3.27 Å) [AgTe₆ octahedron, uneven bonds, angles 72 to 108°]. Au has 6 Te (2 at 2.65, 2 at 2.69 and 2 at 3.40 Å) [AuTe₄ square, angles 84 to 96°]. Te1 has 1 Au at 2.65 Å, 1 Te at 2.83 Å and 2 Ag at 2.94 and 3.27 Å. Te2 has 2 Au at 2.69 and 3.40 Å, 1 Ag at 2.75 Å and 1 Te at 2.83 Å.", "Formation energy: −0.123 eV per atom, from fcc Ag (space group Fm-3m), fcc Au (space group Fm-3m) and trigonal Te (space group P3_121).", "Magnetism: no moments. No lower state came from starting with parallel spins.", "Band gap (SCAN): none, as the valence and conduction bands overlap, by at least 0.10 eV. The density of states at the Fermi level, averaged over about 0.1 eV, is 0.03 per eV per atom."]}, "run_times": {"this_calculation": ["VASP, SCAN single point, 2 runs (12 atoms, light settings): 9.7 min (16 k-points, spin-polarised) and 11 min (80 k-points) on 4 vCPUs (AMD EPYC).", "VASP, SCAN single point, 2 runs (12 atoms): 6.5 min (80 k-points, spin-polarised, light settings) and 6.6 min (144 k-points) on 16 vCPUs (AMD EPYC).", "The learned potential PET-OMat, finite-difference Hessian to precondition DFT's relaxation, 2 runs (12 atoms): 10 to 11 s each on 4 vCPUs (AMD EPYC).", "VASP, SCAN relaxation, 2 runs (12 atoms): 8.1 min (72 k-points, 3 steps) and 8.6 min (32 k-points, 5 steps) on 16 vCPUs.", "VASP, SCAN single point with band energies (12 atoms, 144 k-points, bands at 532 k-points): 45 min on 16 vCPUs (Intel Xeon).", "Together these used 21 vCPU-hours."]}}